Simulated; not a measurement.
{"formula": "Li3TcH6", "space_group": "Pnnm", "property": "band gap", "method": {"name": "HSE06, without phonons or spin–orbit coupling", "program": "dft", "known_error": "In our tests HSE06 closed several narrow gaps, of up to 0.3 eV, and an optical one of 0.75 eV. A zero can also be false where the real crystal has a lower symmetry."}, "caution": "The crystal's structure or ground state is in some doubt; see the notes after the results.", "structure": {"cell": {"a": 5.358, "b": 8.652, "c": 3.122}, "sites": [["Li", "2a", 0, 0, 0], ["Li", "4g", 0.3478, 0.2367, 0], ["Tc", "2c", 0, 0.5, 0], ["H", "4g", 0.0254, 0.2958, 0], ["H", "4g", 0.3073, 0.5765, 0], ["H", "4g", 0.356, 0.9337, 0]], "relaxed_in": "r²SCAN", "starting_structure": "a calculated one from the Alexandria database"}, "values": {"band_gap_eV": 0.0}, "ground_state": {"method": "r²SCAN", "program": "dft", "energy_above_hull_meV_per_atom": 39, "band_gap_eV": 0.0, "magnetic_order": "none"}, "notes_on_the_results": {"notes": ["The valence and conduction bands overlap, by at least 0.05 eV.", "The remaining notes are on the crystal's structure and ground state.", "The ground state's bands, in r²SCAN, touch or overlap only slightly, and that functional can close a real gap."]}, "run_times": {"this_property": ["HSE06 single point with band energies (20 atoms, 162 k-points, bands at 10 k-points): 36 s on 16 vCPUs (Intel Xeon).", "HSE06 single point (20 atoms, 162 k-points): 16 s on 16 vCPUs (Intel Xeon).", "Together these used 14 vCPU-minutes."]}}